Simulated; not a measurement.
{"formula": "Ta6NbIr", "space_group": "Cmmm", "property": "electric field gradients and quadrupole couplings", "method": {"name": "r²SCAN", "program": "dft", "known_error": "These runs use's own PAW data, which differ from the ground state's."}, "notes": ["The gradients are for atoms at rest. Vzz is the tensor's principal value of largest size. A coupling is the size of eQVzz/h, for the isotope's tabulated quadrupole moment Q (Stone, IAEA, INDC(NDS)-0833, 2021). A site's number counts its element's sites in the structure's order.", "Spin–orbit coupling is left out, which can move the gradients at and beside Ta and Ir. In our tests it moved some heavy elements' by next to nothing, and Bi's in Bi₂Se₃ by over half."], "caution": "Some of these results are doubtful; see the notes after them.", "values": {"sites": {"Ta1": {"Vzz_1e21_V_per_m2": -1.98, "asymmetry": 0.79, "isotope": "181Ta", "quadrupole_coupling_size_MHz": 151, "highest_NQR_line_MHz": 30.3}, "Ta2": {"Vzz_1e21_V_per_m2": -2.39, "asymmetry": 0.73, "isotope": "181Ta", "quadrupole_coupling_size_MHz": 183, "highest_NQR_line_MHz": 37.0}, "Ta3": {"Vzz_1e21_V_per_m2": -12.1, "asymmetry": 0.14, "isotope": "181Ta", "quadrupole_coupling_size_MHz": 926, "highest_NQR_line_MHz": 198}, "Nb": {"Vzz_1e21_V_per_m2": 9.0, "asymmetry": 0.13, "isotope": "93Nb", "quadrupole_coupling_size_MHz": 69.6, "highest_NQR_line_MHz": 11.6}, "Ir": {"Vzz_1e21_V_per_m2": 2.07, "asymmetry": 0.37, "Vzz_axis": "along c", "isotope": "191Ir", "quadrupole_coupling_size_MHz": 40.8, "highest_NQR_line_MHz": 20.9}}}, "structure": {"cell": {"a": 6.534, "b": 9.186, "c": 4.62}, "sites": [["Ta", "4e", 0.25, 0.25, 0], ["Ta", "4h", 0.2511, 0, 0.5], ["Ta", "4j", 0, 0.2479, 0.5], ["Nb", "2a", 0, 0, 0], ["Ir", "2b", 0.5, 0, 0]], "relaxed_in": "r²SCAN", "starting_structure": "a calculated one from the Alexandria database"}, "ground_state": {"method": "r²SCAN", "program": "dft", "energy_above_hull_meV_per_atom": 40, "magnetic_order": "none"}, "notes_on_the_results": {"notes": ["At Ir, a coarser mesh of k-points changes the gradient by 6%.", "By Löwdin's projections in the DFT code, Ir's d orbitals hold 7.79 electrons, and dxy + dx²−y² − (dxz + dyz)/2 − dz² is +0.01, with z along the axis of Vzz. These counts move charge from anions to cations, so they compare only between sites with like neighbours, and to about 0.03 electron. A positive imbalance makes Vzz more positive, but uneven p orbitals, which aren't counted, often outweigh it.", "The gradient at Ir is less sure than the known error says.", "At Ta1, Ta2, Ta3 and Nb, a coarser mesh of k-points may change the gradient by up to a quarter, or by 0.04 × 10²¹ V/m² where it is small."]}, "run_times": {"this_property": ["r²SCAN single point with electric field gradients (8 atoms, 2,808 k-points): 1.7 min on 4 vCPUs (Intel Xeon).", "r²SCAN single point with electric field gradients on a coarser k-mesh as a check (8 atoms, 1,408 k-points): 2.0 min on 4 vCPUs (Intel Xeon).", "r²SCAN single point (8 atoms, 672 k-points): 27 s on 4 vCPUs (AMD EPYC).", "Together these used 17 vCPU-minutes."]}}